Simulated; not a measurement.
{"formula": "RhIn3", "space_group": "P4_2/mnm", "property": "core-level binding energy in X-ray photoemission", "of": {"line": "Rh 3d5/2"}, "method": {"name": "HSE06 without the valence electrons' spin–orbit coupling, with a core electron lifted to the Fermi level on one atom in a supercell of 32 atoms, and the valence electrons relaxed (ΔSCF)", "program": "dft", "known_error": "In our tests without moments, this calculation in HSE06 put 15 measured lines of elements past Ti too low by 0.4 to 2.8 eV, so only differences between one element's crystals should be set against measurements."}, "notes": ["The energies are the calculation's own, with no measured line to set their scale. In the supercell, the DFT code's search for a lower state of the electrons was off. Satellites, vibrations and surfaces are left out."], "caution": "The crystal's structure or ground state is in some doubt; see the notes after the results.", "values": {"binding_energy_from_the_fermi_level_eV": 305.43, "counted_from": "the Fermi level"}, "structure": {"cell": {"a": 7.027, "c": 7.189}, "sites": [["Rh", "4f", 0.1561, 0.1561, 0], ["In", "4c", 0, 0.5, 0], ["In", "8j", 0.3485, 0.3485, 0.2579]], "relaxed_in": "r²SCAN", "starting_structure": "a calculated one from the Materials Project"}, "ground_state": {"method": "r²SCAN", "program": "dft", "energy_above_hull_meV_per_atom": 0, "magnetic_order": "none"}, "notes_on_the_results": {"notes": ["The same calculation in plain r²SCAN gives 307.59 eV. Part of that difference is the core's own, and alike in all of the element's crystals.", "The remaining notes are on the crystal's structure and ground state.", "Learned potentials relaxed some other structures of this formula and put them higher, and DFT didn't calculate them, so one may still be lower."]}, "run_times": {"this_property": ["HSE06 single point (16 atoms, 150 k-points): 3.6 min on 16 vCPUs (AMD EPYC).", "HSE06 ΔSCF core-level binding energy from a ground state and a spin-polarised core-hole run (32 atoms, 75 k-points): 29 min on 32 vCPUs (AMD EPYC).", "r²SCAN single point (16 atoms, 150 k-points): 14 s on 4 vCPUs (AMD EPYC).", "r²SCAN ΔSCF core-level binding energy from a ground state and a spin-polarised core-hole run (32 atoms, 75 k-points): 2.1 min on 16 vCPUs (AMD EPYC).", "Together these used 17 vCPU-hours."]}}